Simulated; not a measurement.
{"formula": "NaSrFeH6", "space_group": "F-43m", "property": "relaxed structure and formation energy", "method": {"name": "r²SCAN", "program": "dft", "known_error": "On compounds other than oxides and halides in our tests, it missed measured formation enthalpies by 0.06 eV per atom and volumes by 1.6% on average. Its competing phases and elements may have used any of our builds. Put on one zero, their energies agreed within 0.13 meV per atom in nine of ten, but about one magnetic run in fifty ended in another state."}, "notes": ["A learned potential took the relaxation's first steps, and DFT finished it. No distortion of lower symmetry was looked for, except any that an order of spins or orbitals brings, so the crystal may be unstable against one.", "The hull is built from a list of measured and predicted phases of these elements, in the same method. Most of those were relaxed by a learned potential and then loosely by DFT, which in a few left the potential's cell as it was.", "In our tests the cohesive energies of 22 transition metals missed by 0.4 eV per atom on average, and a compound carries its elements' errors in proportion.", "The formation energy leaves out zero-point energy, which matters with so much hydrogen.", "Our list of phases has no other structure of this formula, so none was compared.", "Its gap is called direct or indirect in the zone of the magnetic cell, which is twice as large as the crystal's primitive cell and folds its bands.", "r²SCAN can choose the wrong magnetic order, or give one to a crystal that really has none.", "r²SCAN puts the magnetic metals Cr, Fe and Co too low in energy beside many of their compounds, so this crystal's energy above the hull may be too high."], "caution": "Some of these results are doubtful; see the notes after them.", "structure": {"cell": {"a": 7.309}, "sites": [["Na", "4a", 0, 0, 0], ["Sr", "4b", 0.5, 0.5, 0.5], ["Fe", "4c", 0.25, 0.25, 0.25], ["H", "24g", 0.0327, 0.25, 0.25]], "relaxed_in": "r²SCAN", "before_relaxation": {"source": "a calculated one, made by putting other elements into a structure from the Materials Project or the Crystallography Open Database and relaxing it with the learned potential PET-OMat", "space_group": "F-43m", "cell": {"a": 7.364}, "sites": [["Na", "4a", 0, 0, 0], ["Sr", "4b", 0.5, 0.5, 0.5], ["Fe", "4c", 0.25, 0.25, 0.25], ["H", "24g", 0.0325, 0.25, 0.25]]}}, "values": {"formation_energy_eV_per_atom": -0.352, "energy_above_hull_meV_per_atom": 29, "cohesive_energy_eV_per_atom": 2.75, "band_gap_eV": 1.06, "gap_is_direct": true, "least_direct_gap_eV": 1.06, "density_g_per_cm3": 2.93, "volume_Å3_per_atom": 10.85, "magnetic_order": "antiferromagnetic", "kind_of_order_is_decided_in_this_method": true, "net_moment_μB_per_formula_unit": 0.0, "dimensions_of_bonding": 3, "is_polar": false, "nearest_neighbours_Å": {"Fe–H": 1.59, "Na–H": 2.6, "Sr–H": 2.6}, "neighbours": {"Na": "12 H at 2.60 Å [NaH₁₂ cuboctahedron]", "Sr": "12 H at 2.60 Å [SrH₁₂ cuboctahedron]", "Fe": "6 H at 1.59 Å [FeH₆ octahedron]", "H": "1 Fe at 1.59 Å, 2 Na at 2.60 Å and 2 Sr at 2.60 Å"}, "shortest_distances_of_other_pairs_Å": {"Na–Fe": 3.16, "Sr–Fe": 3.16, "Na–Sr": 3.65}, "lowest_mixture_of_other_formulas": [{"formula": "Sr2FeH6", "space_group": "Fm-3m", "share_of_atoms": 0.5, "formation_energy_eV_per_atom": -0.58, "structure_is_from": "the Materials Project"}, {"formula": "Na3FeH7", "space_group": "P4_2/mnm", "share_of_atoms": 0.407, "formation_energy_eV_per_atom": -0.223, "structure_is_from": "OQMD"}, {"formula": "H2", "share_of_atoms": 0.074}, {"formula": "Fe", "share_of_atoms": 0.018}], "energy_above_that_mixture_meV_per_atom": 29}, "notes_on_the_results": {"notes": ["Through its 12 H, Na shares faces with 6 Sr and 4 Fe, and corners with 12 Na. Through its 12 H, Sr shares faces with 6 Na and 4 Fe, and corners with 12 Sr. Through its 6 H, Fe shares faces with 4 Na and 4 Sr.", "The formation energy is relative to bcc Na, fcc Sr (ferromagnetic in r²SCAN, unlike the real metal; the moments lower that metal by about 8 meV per Sr atom), ferromagnetic bcc Fe and H₂ molecules.", "In its magnetic order, a distortion strains the crystal by up to 2.0% and shifts atoms by up to 0.04 Å, which is averaged out in the structure that is given.", "Without a U, the gap in r²SCAN of a compound with moments on an open d shell can be several times too narrow."]}, "run_times": {"relaxation_and_ground_state": ["r²SCAN single point, 5 runs (9 atoms, spin-polarised): from 5 s (5×5×5 k-mesh) to 11 s (1,024 k-points) on 4 vCPUs (AMD EPYC), summing to 36 s.", "r²SCAN single point, 3 runs (spin-polarised, light settings): from 8 s (18 atoms, 256 k-points) to 19 s (36 atoms, 128 k-points) on 16 vCPUs (Intel Xeon), summing to 36 s.", "r²SCAN relaxation (9 atoms, 7×7×7 k-mesh, spin-polarised, 4 steps): 17 s on 4 vCPUs (AMD EPYC).", "r²SCAN single point, 3 runs: from 3 s (9 atoms, 8×8×8 k-mesh, light settings) to 48 s (18 atoms, 192 k-points, spin-polarised) on 4 vCPUs, summing to 88 s.", "r²SCAN single point, 3 runs (18 atoms, spin-polarised, light settings): from 9 s (216 k-points) to 10 s (256 k-points) on 16 vCPUs (Intel Xeon), summing to 29 s.", "r²SCAN relaxation (18 atoms, 64 k-points, spin-polarised, 5 steps): 18 s on 16 vCPUs (Intel Xeon).", "r²SCAN single point with band energies, 2 runs (18 atoms, 192 k-points, spin-polarised): 11 s (bands at 6 k-points) and 19 s (bands at 40 k-points) on 16 vCPUs (Intel Xeon).", "Together these used 40 vCPU-minutes."]}}